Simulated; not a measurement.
{"formula": "YAm2TaO6", "space_group": "P2_1/c", "property": "band gap", "method": {"name": "HSE06, without phonons or spin–orbit coupling", "program": "our DFT code", "known_error": "We have no test on such magnets, and in our tests on four magnetic dioxides of actinides HSE06 missed the measured gap by 0.3 eV on average."}, "notes": ["With americium this gap may depend on the code: in our one test, of its diiodide, VASP's was 0.4 eV narrower than our DFT code's.", "HSE06 with spin–orbit coupling isn't set up here for magnets.", "Spin–orbit coupling, which is left out, splits a partly filled f shell, and may change this gap markedly.", "Coordinates of k are in the reciprocal axes of the conventional cell.", "The remaining notes are on the crystal's structure and ground state.", "Nearly all the compounds of Am from which the hull is built are copies of like elements' compounds, so a missing competing phase is likelier than usual.", "A partly filled 5f shell has several states in r²SCAN, and a calculation can end in one that is up to 0.1 eV per atom above the lowest, with another gap and another ranking of the magnetic orders. In our tests against measurement, r²SCAN bound trivalent americium too weakly, by about 0.8 eV for each Am atom, and tetravalent by 0.4. So it can make americium divalent where it really isn't.", "The ground state's moments on americium are the spins alone, without the orbital moments that spin–orbit coupling brings. In trivalent americium, the usual kind, the orbital moment cancels the spin, so americium may really have no moment.", "r²SCAN puts the filled 5f levels of americium too high and the empty ones too low, so the real gap may be much wider than r²SCAN's, as it was by 1.5 to 2 eV in our tests of three dioxides.", "The ground state's two gaps alone don't show whether spin–orbit coupling has inverted the bands.", "r²SCAN can choose the wrong magnetic order, or give one to a crystal that really has none."], "values": {"band_gap_eV": 1.63, "gap_type": "indirect", "valence_top_at": "zone-boundary point k = (0, 0.5, 0.5)", "conduction_bottom_at": "Γ", "least_direct_gap_eV": 1.71, "least_direct_gap_at": "Γ", "band_gap_with_spin_orbit_eV": null}, "structure": {"cell": {"a": 5.779, "b": 5.896, "c": 10.013, "beta": 124.8}, "sites": [["Y", "2a", 0, 0, 0], ["Am", "4e", 0.266, 0.0461, 0.7503], ["Ta", "2d", 0.5, 0, 0.5], ["O", "4e", 0.1699, 0.0271, 0.2664], ["O", "4e", 0.2763, 0.6982, 0.0499], ["O", "4e", 0.3609, 0.2258, 0.0546]], "relaxed_in": "r²SCAN", "starting_structure": "a guess, made by putting other elements into another crystal's structure, with its cell estimated from like compounds, by learned potentials and a fit to DFT's volumes"}, "ground_state": {"method": "r²SCAN", "program": "our DFT code", "energy_above_hull_meV_per_atom": 0, "band_gap_eV": 0.67, "band_gap_with_spin_orbit_eV": 0.24, "magnetic_order": "antiferromagnetic"}, "run_times": {"this_property": ["Our DFT code, HSE06 single point with band energies (20 atoms, 24 k-points, bands at 5 k-points, spin-polarised): 5.5 min on 16 vCPUs (Intel Xeon).", "Our DFT code, PBEsol+U single point (20 atoms, 8 k-points, spin-polarised): 18 s on 4 vCPUs (Intel Xeon).", "Our DFT code, HSE06 single point (20 atoms, 24 k-points, spin-polarised): 3.4 min on 16 vCPUs (Intel Xeon).", "Together these used 2.4 vCPU-hours."]}}